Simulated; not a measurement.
{"formula": "ZrNi5", "space_group": "F-43m", "property": "surface energy and work function", "of": {"face": "(1 0 0)", "terminations": ["2 Ni, with Zr at 0.82 Å beneath it as cut", "Ni, with 2 Ni at 0.84 Å beneath it as cut"]}, "method": {"name": "r²SCAN on a slab", "program": "dft", "known_error": "In our r²SCAN tests on four faces of Fe and Ni, work functions were 0.25 to 1.0 eV too low, and Fe's mean surface energy matched measurement; other magnets' are untested."}, "notes": ["Those differ slightly, which adds to the error of any difference between the runs, and can by itself fail a check.", "The slab was started in the crystal's magnetic order, and no other was tried at the face.", "The surface stress is rough: in our test on one face of a metal, it went from 0.8 to 1.9 N/m with the mesh and the thickness.", "The moments are sizes, for each element's outermost atoms, however deep those lie. Each is within a sphere whose radius is about 0.4 of its atom's shortest bond, so a change in that bond at the face changes the value by that alone.", "The cut breaks 45.3 Ni–Ni (2.38 to 2.75 Å) and 27.2 Zr–Ni (2.76 to 2.88 Å) bonds per nm², for the two new faces together.", "The slab's two sides differ, so its energy and stress are their means, and any pair of numbers is in the order of the terminations.", "The slab is bare and stoichiometric. A learned potential (PET-OMat) chose its cut and starting positions, from which r²SCAN relaxed it, with its middle held. A reconstruction may have been missed, and no other thickness was tried.", "The remaining notes are on the crystal's structure and ground state.", "r²SCAN can give a metal moments that are too large, or that the real one lacks, and can choose the wrong order."], "structure": {"cell": {"a": 6.647}, "sites": [["Zr", "4a", 0, 0, 0], ["Ni", "4c", 0.25, 0.25, 0.25], ["Ni", "16e", 0.6235, 0.6235, 0.6235]], "relaxed_in": "r²SCAN", "starting_structure": "a calculated one from the Materials Project", "slab": {"atoms": 24, "thickness_A": 13.3, "surface_cell": {"a": 4.7, "b": 4.7, "gamma": 90.0}}}, "values": {"mean_surface_energy_J_per_m2": 2.43, "work_function_eV": [4.57, 4.68], "mean_tensile_surface_stress_averaged_over_directions_N_per_m": 1.7, "outer_atoms_move_out_from_slab_middle_A": [{"Ni": -0.01}, {"Ni": -0.39}], "moment_within_spheres_of_topmost_atoms_μB": [{"Ni": 0.51}, {"Ni": 0.78}], "their_moment_within_spheres_in_the_crystal_μB": [{"Ni": 0.32}, {"Ni": 0.7}]}, "ground_state": {"method": "r²SCAN", "program": "dft", "energy_above_hull_meV_per_atom": 0, "magnetic_order": "ferromagnetic"}, "notes_on_the_results": {"notes": ["Another cut of this face gives 2.37 J/m²."]}, "run_times": {"this_property": ["The learned potential PET-OMat, first guess at the structure, which DFT may not use (6 atoms): 11 s on 4 vCPUs (Intel Xeon).", "The learned potential PET-OMat, screening and relaxations of candidate slabs, 3 runs (at most 96 atoms): from 50 s (1 face) to 2.5 min (7 faces) on 16 vCPUs (AMD EPYC), summing to 4.2 min.", "r²SCAN relaxation in a fixed cell (18 atoms, 64 k-points, spin-polarised, cell with vacuum, 4 steps): 1.9 min on 4 vCPUs (Intel Xeon 6975P-C).", "r²SCAN relaxation in a fixed cell, 4 runs (spin-polarised, cell with vacuum): from 1.7 min (24 atoms, 64 k-points, 4 steps) to 6.3 min (36 atoms, 40 k-points, 5 steps) on 16 vCPUs, summing to 13 min.", "r²SCAN single point, 2 runs (spin-polarised): 2.0 min (6 atoms, 2,448 k-points) and 7.6 min (18 atoms, 144 k-points, cell with vacuum) on 4 vCPUs.", "r²SCAN single point, 4 runs (spin-polarised): from 6 s (24 atoms, 144 k-points, cell with vacuum) to 11 s (36 atoms, 84 k-points, cell with vacuum) on one H100 GPU, summing to 31 s.", "r²SCAN single point, 3 runs (spin-polarised): from 90 s (48 atoms, 81 k-points, cell with vacuum) to 4.1 min (12 atoms, 1,428 k-points) on 16 vCPUs, summing to 8.3 min.", "r²SCAN single point (6 atoms, 2,880 k-points, spin-polarised): 11 min on 4 vCPUs (Intel Xeon 6975P-C).", "r²SCAN relaxation in a fixed cell (60 atoms, 24 k-points, spin-polarised, cell with vacuum, 5 steps): 7.9 min on 16 vCPUs (Intel Xeon).", "r²SCAN single point, 2 runs (spin-polarised): 3.7 min (60 atoms, 54 k-points, cell with vacuum) and 5.4 min (12 atoms, 1,512 k-points) on 16 vCPUs.", "Together these used 13 vCPU-hours and 31 s of an H100.", "These runs were for 6 cuts of its faces together."]}}